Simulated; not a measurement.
{"formula": "C13H21BrMgO", "space_group": "P-1", "property": "orbital make-up of the electronic states", "method": {"name": "r²SCAN+rVV10, with Löwdin's projections of the states", "program": "our DFT code", "known_error": "In our tests on 61 crystals, our DFT code and VASP agreed within 0.05 eV on a centre and 1 point on a share nine times in ten, but another choice of orbitals often changes a share by 10 to 60% of itself, and typically moves a centre by 0.1 eV, or by 0.3 for an early metal's d and 0.7 for a metal's p."}, "notes": ["Our DFT code projects the states on free atoms' orbitals, made orthogonal by Löwdin's method, and our own script averages over energy, so counts and shares are approximate.", "A shell's centre is the mean energy of the middle 80% of its filled states, over all its element's atoms, and its marks are the means around their 10% and 90% points. Its count includes its share of the bonds, so a formally empty shell has one too.", "Energies are from the valence-band top, and states are counted down to −12 eV. A shell may have gaps between its marks, so its centre is a mean and needn't be a level. Weight in a distant band can pull a mark far out, and the centre too.", "The shares of the highest filled and the lowest empty state are means over any states that are degenerate with them. Those within 0.3 eV can differ, since a flatter band nearby can outweigh that state.", "The rest of the states lies in shells that aren't named, such as most elements' outer s, or in no orbital, as between the atoms. Most metals' empty p shells aren't projected on, so their neighbours' counts and shares take in part of that weight.", "These states are calculated without spin–orbit coupling, which would split Br 4p.", "The remaining notes are on the crystal's structure and ground state.", "In a crystal of molecules, the gap in r²SCAN+rVV10 was typically 35 to 45% narrower than by G₀W₀ in our tests."], "caution": "Some of these results are doubtful; see the notes after them.", "structure": {"cell": {"a": 7.532, "b": 8.438, "c": 12.224, "alpha": 86.28, "beta": 81.87, "gamma": 63.23}, "sites": [["Mg", "2i", 0.0626, 0.4224, 0.3604], ["H", "2i", -0.0004, 0.5504, 0.0975], ["H", "2i", 0.0474, 0.701, 0.8408], ["H", "2i", 0.0642, 0.9765, 0.7573], ["H", "2i", 0.0709, 0.0959, 0.3164], ["H", "2i", 0.0984, 0.649, 0.1785], ["H", "2i", 0.1784, 0.863, 0.6314], ["H", "2i", 0.1779, 0.6206, 0.0349], ["H", "2i", 0.1975, 0.8791, 0.0934], ["H", "2i", 0.1024, 0.0749, 0.0128], ["H", "2i", 0.2975, 0.6683, 0.7996], ["H", "2i", 0.2649, 0.0864, 0.8301], ["H", "2i", 0.2962, 1.0327, 0.0933], ["H", "2i", 0.3786, 0.3767, 0.5832], ["H", "2i", 0.3653, 0.0069, 0.3859], ["H", "2i", 0.3263, 0.748, 0.3162], ["H", "2i", 0.4396, 0.5495, 0.6101], ["H", "2i", 0.3711, 0.0809, 0.6414], ["H", "2i", 0.4684, 0.2469, 0.772], ["H", "2i", 0.4469, 0.3598, 0.9628], ["H", "2i", 0.4856, 0.1276, 0.4224], ["H", "2i", 0.5497, 0.411, 0.789], ["C", "2i", 0.0775, 0.8695, 0.7063], ["C", "2i", 0.1555, 0.6976, 0.7703], ["C", "2i", 0.1369, 0.5586, 0.109], ["C", "2i", 0.2382, 0.9706, 0.0412], ["C", "2i", 0.308, 0.2995, 0.2357], ["C", "2i", 0.3043, 0.3784, 0.1301], ["C", "2i", 0.389, 0.4534, 0.6486], ["C", "2i", 0.3862, 0.9551, 0.8416], ["C", "2i", 0.3917, 0.8758, 0.9455], ["C", "2i", 0.4528, 0.2933, 0.0423], ["C", "2i", 0.4692, 0.1308, 0.2475], ["C", "2i", 0.489, 0.0406, 0.3586], ["C", "2i", 0.5271, 0.334, 0.7289], ["O", "2i", 0.1856, 0.5497, 0.702], ["Br", "2i", 0.0053, 0.2868, 0.5511]], "relaxed_in": "r²SCAN+rVV10", "starting_structure": "a measured one from the Crystallography Open Database"}, "values": {"filled_shells": {"H 1s": {"electrons_per_atom": 0.7, "centre_eV": -5.26, "lower_mark_eV": -10.3, "upper_mark_eV": -2.9}, "C 2p": {"electrons_per_atom": 3.1, "centre_eV": -4.55, "lower_mark_eV": -8.5, "upper_mark_eV": -0.9}, "O 2p": {"electrons_per_atom": 4.6, "centre_eV": -5.12, "lower_mark_eV": -9.4, "upper_mark_eV": -1.8}, "Br 4p": {"electrons_per_atom": 5.7, "centre_eV": -2.43, "lower_mark_eV": -3.6, "upper_mark_eV": -1.7}}, "shares_within_0.3_eV_of_the_valence_band_top_percent": {"C 2p": 83, "H 1s": 4, "Br 4p": 2, "the rest": 10}, "shares_within_0.3_eV_of_the_conduction_band_bottom_percent": {"C 2p": 72, "H 1s": 12, "the rest": 15}, "shares_of_the_highest_filled_state_percent": {"C 2p": 82, "H 1s": 4, "Br 4p": 4, "the rest": 10}, "shares_of_the_lowest_empty_state_percent": {"C 2p": 72, "H 1s": 13, "the rest": 15}}, "ground_state": {"method": "r²SCAN+rVV10", "program": "our DFT code", "energy_above_hull_meV_per_atom": 152, "magnetic_order": "none"}, "notes_on_the_results": {"notes": ["What a shell has below the lowest energy that is counted, as in the 2s bands of N, O and F, is left out, so its count can be short. That limit may run through a band here, so the marks and centres of H 1s may depend on it.", "The remaining notes are on the crystal's structure and ground state.", "The crystal's relaxation moved far from the starting structure.", "Its volume ends 9% smaller than in the measured structure from which it began. The calculation leaves out thermal and zero-point expansion."]}, "run_times": {"this_property": ["Our DFT code, r²SCAN+rVV10 single point with density of states (74 atoms, 48 k-points, 360-point k-mesh for the density of states): 5.0 min on 16 vCPUs (Intel Xeon)."]}}